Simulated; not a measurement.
{"series": "Responses to fields and strains: Fluorite oxides with 1 N on anion sites and 1 F on anion sites, in a cell of 32 formula units, stress-free", "what_changes": "the host", "about": "These values are gathered from the members' own records, and the series may have further members that aren't given here. A pair of members is compared in the methods that have both. The methods disagree on it if two put it in opposite orders, each by more than any stated margin, and it's otherwise too close to tell if one is within that margin. Signs are counted likewise. A percentage is null where the mean size is within the margin. Agreement between methods doesn't show that they're right.", "quantities": [{"quantity": "the polar phase's mean static permittivity", "methods_and_checks": ["DFT, for one domain at 0 K, from structures that the learned potential PET-MAD proposed. Each functional has its own relaxations. Against measurements, the static permittivity of stress-free cells in r²SCAN+rVV10 had errors of −31 to +145% (8 values) in HfO2 and its alloys and −11 to +27% (6 values) in ZrO2 and its alloys."], "members": [{"member": "Hf0.5Zr0.5O2", "r²SCAN+rVV10": 22.6, "r²SCAN": 23.4, "PBEsol": 24.0, "LDA": 22.5, "HSE06": 22.4}, {"member": "HfO2", "r²SCAN+rVV10": 20.8, "r²SCAN": 21.4, "PBEsol": 22.1, "LDA": 20.9, "HSE06": 20.6}, {"member": "ZrO2", "r²SCAN+rVV10": 24.7, "r²SCAN": 25.5, "PBEsol": 26.1, "LDA": 24.3, "HSE06": 24.5}], "agreement": {"margin": 0.2, "all methods": {"on_each_member's_sign": {"agree": 3, "disagree": 0}, "on_each_pair's_order": {"agree": 3, "disagree": 0}}, "r²SCAN against r²SCAN+rVV10": {"on_each_member's_sign": {"agree": 3, "disagree": 0}, "on_each_pair's_order": {"agree": 3, "disagree": 0}, "mean_difference": 0.733, "mean_absolute_difference_as_percent_of_the_mean_size": 3.2, "mean_absolute_difference_in_changes_between_members_as_percent_of_their_mean_size": 5.1}, "PBEsol against r²SCAN+rVV10": {"on_each_member's_sign": {"agree": 3, "disagree": 0}, "on_each_pair's_order": {"agree": 3, "disagree": 0}, "mean_difference": 1.37, "mean_absolute_difference_as_percent_of_the_mean_size": 6.0, "mean_absolute_difference_in_changes_between_members_as_percent_of_their_mean_size": 2.6}, "LDA against r²SCAN+rVV10": {"on_each_member's_sign": {"agree": 3, "disagree": 0}, "on_each_pair's_order": {"agree": 3, "disagree": 0}, "mean_difference": -0.133, "mean_absolute_difference_as_percent_of_the_mean_size": 0.9, "mean_absolute_difference_in_changes_between_members_as_percent_of_their_mean_size": 12.8}, "HSE06 against r²SCAN+rVV10": {"on_each_member's_sign": {"agree": 3, "disagree": 0}, "on_each_pair's_order": {"agree": 3, "disagree": 0}, "mean_difference": -0.2, "mean_absolute_difference_as_percent_of_the_mean_size": 0.9, "mean_absolute_difference_in_changes_between_members_as_percent_of_their_mean_size": 0.0}}}, {"quantity": "the polar phase's e33, in C/m²", "methods_and_checks": ["DFT, for one domain at 0 K, from structures that the learned potential PET-MAD proposed. Each functional has its own relaxations. Signs are for an axis along the polarisation, as counted from the fluorite structure. This quantity wasn't checked against measurements in HfO2 or ZrO2."], "members": [{"member": "Hf0.5Zr0.5O2", "r²SCAN+rVV10": -1.38, "r²SCAN": -1.24, "PBEsol": -1.3, "LDA": -1.46, "HSE06": -1.22}, {"member": "HfO2", "r²SCAN+rVV10": -1.27, "r²SCAN": -1.16, "PBEsol": -1.21, "LDA": -1.34, "HSE06": -1.18}, {"member": "ZrO2", "r²SCAN+rVV10": -1.5, "r²SCAN": -1.33, "PBEsol": -1.4, "LDA": -1.61, "HSE06": -1.27}], "agreement": {"margin": 0.015, "all methods": {"on_each_member's_sign": {"agree": 3, "disagree": 0}, "on_each_pair's_order": {"agree": 3, "disagree": 0}}, "r²SCAN against r²SCAN+rVV10": {"on_each_member's_sign": {"agree": 3, "disagree": 0}, "on_each_pair's_order": {"agree": 3, "disagree": 0}, "mean_difference": 0.14, "mean_absolute_difference_as_percent_of_the_mean_size": 10.1, "mean_absolute_difference_in_changes_between_members_as_percent_of_their_mean_size": 26.1}, "PBEsol against r²SCAN+rVV10": {"on_each_member's_sign": {"agree": 3, "disagree": 0}, "on_each_pair's_order": {"agree": 3, "disagree": 0}, "mean_difference": 0.08, "mean_absolute_difference_as_percent_of_the_mean_size": 5.8, "mean_absolute_difference_in_changes_between_members_as_percent_of_their_mean_size": 17.4}, "LDA against r²SCAN+rVV10": {"on_each_member's_sign": {"agree": 3, "disagree": 0}, "on_each_pair's_order": {"agree": 3, "disagree": 0}, "mean_difference": -0.0867, "mean_absolute_difference_as_percent_of_the_mean_size": 6.3, "mean_absolute_difference_in_changes_between_members_as_percent_of_their_mean_size": 17.4}, "HSE06 against r²SCAN+rVV10": {"on_each_member's_sign": {"agree": 3, "disagree": 0}, "on_each_pair's_order": {"agree": 3, "disagree": 0}, "mean_difference": 0.16, "mean_absolute_difference_as_percent_of_the_mean_size": 11.6, "mean_absolute_difference_in_changes_between_members_as_percent_of_their_mean_size": 60.9}}}, {"quantity": "the polar phase's d33 with its plane clamped, in pm/V", "methods_and_checks": ["DFT, for one domain at 0 K, from structures that the learned potential PET-MAD proposed. Each functional has its own relaxations. Signs are for an axis along the polarisation, as counted from the fluorite structure. This quantity wasn't checked against measurements in HfO2 or ZrO2."], "members": [{"member": "Hf0.5Zr0.5O2", "r²SCAN+rVV10": -3.47, "r²SCAN": -3.1, "PBEsol": -3.4, "LDA": -3.71, "HSE06": -2.99}, {"member": "HfO2", "r²SCAN+rVV10": -3.09, "r²SCAN": -2.8, "PBEsol": -3.08, "LDA": -3.27, "HSE06": -2.83}, {"member": "ZrO2", "r²SCAN+rVV10": -3.94, "r²SCAN": -3.46, "PBEsol": -3.8, "LDA": -4.23, "HSE06": -3.17}], "agreement": {"margin": 0.05, "all methods": {"on_each_member's_sign": {"agree": 3, "disagree": 0}, "on_each_pair's_order": {"agree": 3, "disagree": 0}}, "r²SCAN against r²SCAN+rVV10": {"on_each_member's_sign": {"agree": 3, "disagree": 0}, "on_each_pair's_order": {"agree": 3, "disagree": 0}, "mean_difference": 0.38, "mean_absolute_difference_as_percent_of_the_mean_size": 10.9, "mean_absolute_difference_in_changes_between_members_as_percent_of_their_mean_size": 22.4}, "PBEsol against r²SCAN+rVV10": {"on_each_member's_sign": {"agree": 3, "disagree": 0}, "on_each_pair's_order": {"agree": 3, "disagree": 0}, "mean_difference": 0.0733, "mean_absolute_difference_as_percent_of_the_mean_size": 2.1, "mean_absolute_difference_in_changes_between_members_as_percent_of_their_mean_size": 15.3}, "LDA against r²SCAN+rVV10": {"on_each_member's_sign": {"agree": 3, "disagree": 0}, "on_each_pair's_order": {"agree": 3, "disagree": 0}, "mean_difference": -0.237, "mean_absolute_difference_as_percent_of_the_mean_size": 6.8, "mean_absolute_difference_in_changes_between_members_as_percent_of_their_mean_size": 12.9}, "HSE06 against r²SCAN+rVV10": {"on_each_member's_sign": {"agree": 3, "disagree": 0}, "on_each_pair's_order": {"agree": 3, "disagree": 0}, "mean_difference": 0.503, "mean_absolute_difference_as_percent_of_the_mean_size": 14.4, "mean_absolute_difference_in_changes_between_members_as_percent_of_their_mean_size": 60.0}}}, {"quantity": "the tetragonal phase's mean static permittivity", "methods_and_checks": ["DFT, for one domain at 0 K, from structures that the learned potential PET-MAD proposed. Each functional has its own relaxations. Against measurements, the static permittivity of stress-free cells in r²SCAN+rVV10 had errors of −31 to +145% (8 values) in HfO2 and its alloys and −11 to +27% (6 values) in ZrO2 and its alloys."], "members": [{"member": "Hf0.5Zr0.5O2", "note": "In r²SCAN and HSE06 the tetragonal cell has distorted with the cell's own period, and only 9 to 50% of the Hf and Zr that could have eight bonds keep them. That can halve its permittivity. The other methods are in a less distorted form.", "r²SCAN+rVV10": 61.6, "r²SCAN": 36.8, "PBEsol": 69.1, "LDA": 47.9, "HSE06": 26.6}, {"member": "HfO2", "note": "In PBEsol the tetragonal cell has distorted with the cell's own period, and only 44% of the Hf and Zr that could have eight bonds keep them. That can halve its permittivity. The other methods are in a less distorted form. The tetragonal phase's ions don't respond linearly to fields of ±1 MV/cm in r²SCAN+rVV10, so its linear values may hold only for much smaller ones. The tetragonal phase's atoms moved further after its cell was relaxed, which leaves a stress of 2.9 GPa in PBEsol.", "r²SCAN+rVV10": 126.2, "PBEsol": 31.2, "LDA": 59.4}, {"member": "ZrO2", "r²SCAN+rVV10": 50.4, "r²SCAN": 60.8, "PBEsol": 54.0, "LDA": 40.5, "HSE06": 56.8}], "agreement": {"margin": 0.4, "all methods": {"on_each_member's_sign": {"agree": 3, "disagree": 0}, "on_each_pair's_order": {"agree": 0, "disagree": 3}}, "PBEsol against r²SCAN+rVV10": {"on_each_member's_sign": {"agree": 3, "disagree": 0}, "on_each_pair's_order": {"agree": 1, "disagree": 2}, "mean_difference": -28.0, "mean_absolute_difference_as_percent_of_the_mean_size": 44.5, "mean_absolute_difference_in_changes_between_members_as_percent_of_their_mean_size": 135.2}, "LDA against r²SCAN+rVV10": {"on_each_member's_sign": {"agree": 3, "disagree": 0}, "on_each_pair's_order": {"agree": 3, "disagree": 0}, "mean_difference": -30.1, "mean_absolute_difference_as_percent_of_the_mean_size": 38.0, "mean_absolute_difference_in_changes_between_members_as_percent_of_their_mean_size": 75.1}, "r²SCAN against r²SCAN+rVV10": {"on_each_member's_sign": {"agree": 2, "disagree": 0}, "on_each_pair's_order": {"agree": 0, "disagree": 1}, "mean_difference": -7.2, "mean_absolute_difference_as_percent_of_the_mean_size": 31.4, "mean_absolute_difference_in_changes_between_members_as_percent_of_their_mean_size": 314.3}, "HSE06 against r²SCAN+rVV10": {"on_each_member's_sign": {"agree": 2, "disagree": 0}, "on_each_pair's_order": {"agree": 0, "disagree": 1}, "mean_difference": -14.3, "mean_absolute_difference_as_percent_of_the_mean_size": 37.0, "mean_absolute_difference_in_changes_between_members_as_percent_of_their_mean_size": 369.6}}}, {"quantity": "the monoclinic phase's mean static permittivity", "methods_and_checks": ["DFT, for one domain at 0 K, from structures that the learned potential PET-MAD proposed. Each functional has its own relaxations. Against measurements, the static permittivity of stress-free cells in r²SCAN+rVV10 had errors of −31 to +145% (8 values) in HfO2 and its alloys and −11 to +27% (6 values) in ZrO2 and its alloys."], "members": [{"member": "Hf0.5Zr0.5O2", "r²SCAN+rVV10": 18.3, "r²SCAN": 18.7, "PBEsol": 19.2, "LDA": 18.3, "HSE06": 18.0}, {"member": "HfO2", "r²SCAN+rVV10": 17.2, "r²SCAN": 17.5, "PBEsol": 18.1, "LDA": 17.3, "HSE06": 16.8}, {"member": "ZrO2", "r²SCAN+rVV10": 19.6, "r²SCAN": 19.9, "PBEsol": 20.4, "LDA": 19.3, "HSE06": 19.1}], "agreement": {"margin": 0.2, "all methods": {"on_each_member's_sign": {"agree": 3, "disagree": 0}, "on_each_pair's_order": {"agree": 3, "disagree": 0}}, "r²SCAN against r²SCAN+rVV10": {"on_each_member's_sign": {"agree": 3, "disagree": 0}, "on_each_pair's_order": {"agree": 3, "disagree": 0}, "mean_difference": 0.333, "mean_absolute_difference_as_percent_of_the_mean_size": 1.8, "mean_absolute_difference_in_changes_between_members_as_percent_of_their_mean_size": 4.2}, "PBEsol against r²SCAN+rVV10": {"on_each_member's_sign": {"agree": 3, "disagree": 0}, "on_each_pair's_order": {"agree": 3, "disagree": 0}, "mean_difference": 0.867, "mean_absolute_difference_as_percent_of_the_mean_size": 4.7, "mean_absolute_difference_in_changes_between_members_as_percent_of_their_mean_size": 4.2}, "LDA against r²SCAN+rVV10": {"on_each_member's_sign": {"agree": 3, "disagree": 0}, "on_each_pair's_order": {"agree": 3, "disagree": 0}, "mean_difference": -0.0667, "mean_absolute_difference_as_percent_of_the_mean_size": 0.7, "mean_absolute_difference_in_changes_between_members_as_percent_of_their_mean_size": 16.7}, "HSE06 against r²SCAN+rVV10": {"on_each_member's_sign": {"agree": 3, "disagree": 0}, "on_each_pair's_order": {"agree": 3, "disagree": 0}, "mean_difference": -0.4, "mean_absolute_difference_as_percent_of_the_mean_size": 2.2, "mean_absolute_difference_in_changes_between_members_as_percent_of_their_mean_size": 8.3}}}]}